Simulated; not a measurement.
{"formula": "Ba3Nb2O8", "space_group": "R-3m", "property": "Seebeck coefficient against doping and temperature", "of": {"carriers": "holes"}, "method": {"name": "Boltzmann equation at a constant relaxation time, on r²SCAN's bands with spin–orbit coupling", "program": "The DFT code and BoltzTraP2 26.3.1", "known_error": "In our only tests with gaps over 1 eV in r²SCAN, on three oxides and TiCoSb, whose gaps reach 2.2 eV, it fell short of all 14 measured coefficients, typically by a third."}, "notes": ["BoltzTraP2 interpolated the bands from 91 k-points that symmetry leaves distinct, and misses further points near the edges by about 3 meV.", "Each mass is that of one parabolic band with as many holes and the same conductivity or Seebeck coefficient.", "The values without an axis are for grains of all orientations side by side.", "While one sign of carrier conducts, the coefficient depends on how the relaxation time changes with energy, and not on its length. The second set of values has scattering in proportion to the density of states, which in doped crystals missed measurements by more, nearly always falling short, and sometimes had the wrong sign.", "Doping only moves the Fermi level in the static crystal's bands, which is crude at 10²¹ per cm³. Phonon drag and polarons are left out, and whether the crystal can be so doped or so heated isn't calculated.", "The remaining notes are on the crystal's structure and ground state.", "In a wide-gap oxide of Ti, V, Nb, Ta, Mo or W, the gap in r²SCAN is typically 0 to 15% below the measured edge of absorption, by our tests."], "caution": "Some of these results are doubtful; see the notes after them.", "structure": {"cell": {"a": 6.062, "c": 21.362}, "sites": [["Ba", "3a", 0, 0, 0], ["Ba", "6c", 0, 0, 0.1993], ["Nb", "6c", 0, 0, 0.4056], ["O", "6c", 0, 0, 0.3196], ["O", "18h", 0.1663, 0.8337, 0.5655]], "relaxed_in": "r²SCAN", "starting_structure": "a measured one from the Crystallography Open Database"}, "values": {"net_doping_per_cm3": [1e+18, 1e+19, 1e+20, 1e+21], "seebeck_coefficient_microvolt_per_K": {"300 K": [764, 566, 370, 181], "600 K": [826, 628, 430, 232], "900 K": [859, 661, 462, 264]}, "seebeck_coefficient_with_scattering_by_density_of_states_microvolt_per_K": {"300 K": [666, 468, 275, 112], "600 K": [775, 577, 380, 188], "900 K": [826, 628, 430, 233]}, "seebeck_coefficient_by_axis_microvolt_per_K": {"a": {"300 K": [762, 564, 367, 175], "600 K": [821, 623, 425, 226], "900 K": [858, 659, 461, 262]}, "c": {"300 K": [768, 570, 374, 192], "600 K": [834, 636, 438, 240], "900 K": [862, 663, 465, 266]}}, "conductivity_over_relaxation_time_1e18_per_ohm_m_s": {"300 K": [0.0083, 0.083, 0.81, 7.3], "600 K": [0.005, 0.05, 0.5, 4.6], "900 K": [0.0034, 0.034, 0.34, 3.2]}, "conductivity_over_relaxation_time_by_axis_1e18_per_ohm_m_s": {"a": {"300 K": [0.0079, 0.078, 0.78, 7.0], "600 K": [0.0046, 0.046, 0.45, 4.2], "900 K": [0.0031, 0.031, 0.3, 2.9]}, "c": {"300 K": [0.0091, 0.091, 0.89, 8.1], "600 K": [0.0058, 0.058, 0.58, 5.5], "900 K": [0.0041, 0.041, 0.4, 3.9]}}, "fermi_level_below_the_valence_band_top_eV": {"300 K": [-0.16, -0.1, -0.04, 0.03], "600 K": [-0.4, -0.28, -0.16, -0.03], "900 K": [-0.65, -0.47, -0.29, -0.11]}, "conductivity_mass_in_electron_masses": {"300 K": [3.4, 3.4, 3.5, 3.8], "600 K": [5.6, 5.6, 5.7, 6.1], "900 K": [8.3, 8.3, 8.4, 8.8]}, "seebeck_mass_in_electron_masses": {"300 K": [8.2, 8.2, 8.2, 8.2], "600 K": [6.6, 6.6, 6.6, 6.3], "900 K": [5.7, 5.7, 5.6, 5.5]}, "highest_power_factor_over_relaxation_time_1e10_W_per_m_K2_s": {"300 K": 24, "600 K": 25, "900 K": 22}, "doping_at_that_power_factor_per_cm3": {"300 K": 1e+21, "600 K": 1e+21, "900 K": 1e+21}, "seebeck_coefficient_at_that_power_factor_microvolt_per_K": {"300 K": 181, "600 K": 232, "900 K": 264}, "gap_of_these_bands_eV": 5.27}, "ground_state": {"method": "r²SCAN", "program": "dft", "energy_above_hull_meV_per_atom": 24, "magnetic_order": "none"}, "notes_on_the_results": {"notes": ["The bands have a gap of 5.27 eV, against a gap of 5.27 eV without spin–orbit coupling.", "Within 0.3 eV of their top, the valence bands have maxima at the zone-boundary point k = (0, 0.5, 1) (3 valleys), at the zone-boundary point k = (0, 0.5, 1) (3 valleys, 0.03 eV lower), at the zone-boundary point k = (0, 0, 1.5) (one valley, 0.06 eV lower), at the zone-boundary point k = (0, 0, 1.5) (one valley, 0.08 eV lower) and further off at other points. Here k is in the reciprocal axes of the conventional cell. Valleys with a barrier of under 15 meV between them count as one.", "The highest power factor is sought among the dopings of 10¹⁷ to 10²¹ per cm³ that give the coefficient the carriers' own sign, and leave the Fermi level within 0.5 eV of the gap. At 300, 600 and 900 K it is still rising at one of those limits."]}, "run_times": {"this_property": ["r²SCAN+SOC single point with band energies, 3 runs (13 atoms, 50 k-points): from 26 s (bands at 16 k-points) to 69 s (bands at 87 k-points) on 16 vCPUs (AMD EPYC), summing to 2.1 min.", "BoltzTraP2, band interpolation and Boltzmann transport (13 atoms, 19 bands, 91 irreducible k-points): 6 s on 4 vCPUs (AMD EPYC).", "BoltzTraP2, band interpolation and search for valleys (13 atoms, 19 bands, 91 irreducible k-points): 3 s on 4 vCPUs (AMD EPYC).", "Together these used 34 vCPU-minutes."]}}